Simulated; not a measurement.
{"formula": "Ba2SrF8", "space_group": "C2/m", "property": "magnetic ordering temperature, exchange couplings and magnons", "method": {"name": "r²SCAN linear response, with a classical Monte Carlo", "program": "The DFT code and UppASD 6.0.2", "known_error": "Our tests had too few crystals with such spins to give its error."}, "notes": ["These values belong to the calculated collinear order, which may well not be the real one, and another order would have others.", "The spins are turned slightly, with all the electrons free to relax, and the energy is mapped on E = −Σ J e·e over pairs of unit vectors, so a positive J favours parallel spins.", "The response is on a k-mesh of 54 points, with 232 empty bands and a smearing of 0.05 eV.", "The Curie–Weiss temperature is much rougher than an ordering temperature, and can have the wrong sign where couplings compete.", "An element's sites are numbered as they come in the structure.", "The remaining notes are on the crystal's structure and ground state.", "Where the moments lie on non-metals, the gap in r²SCAN can be far narrower than a hybrid functional's.", "r²SCAN can choose the wrong magnetic order, or give one to a crystal that really has none."], "caution": "Some of these results are doubtful; see the notes after them.", "structure": {"cell": {"a": 13.458, "b": 4.459, "c": 6.222, "beta": 112.68}, "sites": [["Ba", "4i", 0.3196, 0, 0.3222], ["Sr", "2a", 0, 0, 0], ["F", "4i", 0.1468, 0, 0.4189], ["F", "4i", 0.159, 0, 0.9004], ["F", "4i", 0.3553, 0, 0.8248], ["F", "4i", 0.4874, 0, 0.7543]], "relaxed_in": "r²SCAN", "starting_structure": "a calculated one from the Alexandria database"}, "values": {"neel_temperature_K": null}, "ground_state": {"method": "r²SCAN", "program": "dft", "energy_above_hull_meV_per_atom": 33, "magnetic_order": "antiferromagnetic", "kind_of_order_is_decided_in_this_method": false}, "notes_on_the_results": {"notes": ["None of the figures below is given as a value, since its spins lie on molecules or small clusters, whose atoms turn together, and the model takes each atom for a spin of its own.", "In this calculation it is an insulator. Its spins are F4 0.38 and F3 0.61 μB, with what they induce around them.", "The chief couplings in meV, each with the first atom's number of such neighbours and how their spins lie: F4–F3 +322.5 (1 at 1.99 Å, parallel), −0.6 (1 at 2.66 Å, parallel); F4–F4 −0.25 (1 at 2.94 Å, parallel), +0.17 (1 at 3.31 Å, opposed); F3–F3 +1.6 (1 at 3.66 Å, parallel), +0.10 (2 at 4.74 Å, parallel).", "All of one atom's couplings add up to: F4 +322, F3 +324 meV. In such a sum each counts as positive where it favours this order. The model fades them out between 7 and 14 Å, and each sum is of the faded ones, though the chief couplings are given whole. In the model, parallel spins lie 0.10 meV per spin above this order, with the structure held.", "This order isn't quite stable in the model, but cooling it in UppASD finds nothing that is lower by a thousandth of its energy.", "In a classical Monte Carlo (UppASD) it is disordered even at a twenty-fifth of the 1250 K of mean field, so no ordering temperature or magnons are given. Its couplings of over a twentieth of the strongest join the spins only into small groups. The Curie–Weiss temperature is +1120 K for these classical spins.", "With the same couplings, quantum spins that all had one S would have mean-field and Curie–Weiss temperatures (S + 1)/S times as large as these classical ones. But the model's moments differ in size, and if the real spins do too, no such factor holds.", "The remaining notes are on the crystal's structure and ground state.", "The crystal's relaxation began in space group Immm with 11 atoms in the primitive cell, and didn't keep that symmetry.", "The magnetic order is undecided, since the lowest states are too close to rank with confidence.", "The gap depends on the order: in r²SCAN and on the same k-points, another state, with a net moment of 2.0 μB per formula unit, has a gap that is 0.07 eV narrower."]}, "run_times": {"this_property": ["r²SCAN single point (22 atoms, 48 k-points, spin-polarised, light settings): 10 s on 16 vCPUs (AMD EPYC).", "r²SCAN single point with exchange couplings (22 atoms, 54 k-points, spin-polarised): 6.2 min on 16 vCPUs (AMD EPYC).", "UppASD, classical Heisenberg Monte Carlo temperature scan with the model's ground state and spin waves (8 spins and 1,060 couplings per cell, supercells of some thousands of spins): 17 s on 16 vCPUs (AMD EPYC).", "Together these used 1.8 vCPU-hours."]}}